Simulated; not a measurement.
{"formula": "TlGeI3", "space_group": "Pnma", "property": "infrared spectrum", "method": {"name": "r²SCAN+rVV10, from the harmonic vibrations at Γ and the Born charges, with the response to a field in r²SCAN", "program": "dft", "known_error": "In our tests of r²SCAN on 200 measured infrared and Raman lines of 41 crystals, half of the frequencies were within 1.6% and nine in ten within 7%, soft ones worst, but no intensity was compared with a measurement."}, "notes": ["By symmetry, the optical modes are 10Ag + 5B1g + 10B2g + 5B3g, seen in Raman spectra alone; 9B1u + 4B2u + 9B3u, seen in infrared spectra alone; and 5Au, seen in neither.", "Only a few kinds of bond are examined in naming a mode's motion, so it may also stretch others.", "The lines are at their harmonic, transverse frequencies. Stability away from Γ wasn't calculated. Intensities are areas, averaged over directions and for a mole of the formula as it's written. A relative one has the largest as 100, and is null where symmetry forbids the line. Brackets give the direction of the field that is absorbed. Only the main shares of the kinetic energy are given.", "The values leave out spin–orbit coupling.", "The remaining notes are on the crystal's structure and ground state.", "Without spin–orbit coupling, the gap in r²SCAN+rVV10 of a halide of Tl or Pb is typically about 10% too narrow.", "With spin–orbit coupling a gap in r²SCAN+rVV10 is usually too narrow, so it needn't be nearer the real one than the gap without."], "caution": "Some of these results are doubtful; see the notes after them.", "structure": {"cell": {"a": 10.13, "b": 4.364, "c": 16.224}, "sites": [["Tl", "4c", 0.0629, 0.25, 0.172], ["Ge", "4c", 0.3375, 0.25, 0.9406], ["I", "4c", 0.2083, 0.25, 0.7853], ["I", "4c", 0.3364, 0.25, 0.5082], ["I", "4c", 0.4788, 0.25, 0.114]], "relaxed_in": "r²SCAN+rVV10", "starting_structure": "a calculated one from the Materials Project"}, "values": {"infrared_active_lines": 22, "strongest_line_cm-1": 44, "its_intensity_km_per_mol": 445, "total_intensity_km_per_mol": 1049, "highest_polar_longitudinal_frequency_cm-1": 171, "lines": [{"frequency_cm-1": 15, "symmetry": "Ag", "relative_intensity": null, "raman_active": true, "kinetic_energy": "Tl 83%, I 16%"}, {"frequency_cm-1": 23, "symmetry": "B3u (∥ a)", "relative_intensity": 4, "raman_active": false, "kinetic_energy": "Tl 66%, I 29%"}, {"frequency_cm-1": 24, "symmetry": "B1u (∥ c)", "relative_intensity": 1, "raman_active": false, "kinetic_energy": "I 58%, Tl 26%, Ge 16%"}, {"frequency_cm-1": 24, "symmetry": "Au", "relative_intensity": null, "raman_active": false, "kinetic_energy": "Tl 48%, I 39%"}, {"frequency_cm-1": 25, "symmetry": "B1g", "relative_intensity": null, "raman_active": true, "kinetic_energy": "Tl 86%"}, {"frequency_cm-1": 28, "symmetry": "B2g", "relative_intensity": null, "raman_active": true, "kinetic_energy": "Tl 73%, I 17%"}, {"frequency_cm-1": 29, "symmetry": "B3g", "relative_intensity": null, "raman_active": true, "kinetic_energy": "Tl 93%"}, {"frequency_cm-1": 30, "symmetry": "Ag", "relative_intensity": null, "raman_active": true, "kinetic_energy": "Tl 68%, I 21%"}, {"frequency_cm-1": 33, "symmetry": "B3u (∥ a)", "relative_intensity": 0, "raman_active": false, "kinetic_energy": "Tl 59%, I 41%"}, {"frequency_cm-1": 33, "symmetry": "Au", "relative_intensity": null, "raman_active": false, "kinetic_energy": "Ge 67%, I 17%, Tl 16%", "motion": "stretches Ge–I"}, {"frequency_cm-1": 34, "symmetry": "B2u (∥ b)", "relative_intensity": 1, "raman_active": false, "kinetic_energy": "Tl 63%, I 24%"}, {"frequency_cm-1": 35, "symmetry": "B3g", "relative_intensity": null, "raman_active": true, "kinetic_energy": "Ge 71%, I 24%", "motion": "stretches Ge–I"}, {"frequency_cm-1": 36, "symmetry": "B1g", "relative_intensity": null, "raman_active": true, "kinetic_energy": "Ge 57%, I 37%"}, {"frequency_cm-1": 36, "symmetry": "Au", "relative_intensity": null, "raman_active": false, "kinetic_energy": "I 64%, Tl 35%"}, {"frequency_cm-1": 36, "symmetry": "B1u (∥ c)", "relative_intensity": 0, "raman_active": false, "kinetic_energy": "Tl 64%, I 33%"}, {"frequency_cm-1": 37, "symmetry": "B1u (∥ c)", "relative_intensity": 12, "raman_active": false, "kinetic_energy": "Tl 60%, I 37%"}, {"frequency_cm-1": 37, "symmetry": "Ag", "relative_intensity": null, "raman_active": true, "kinetic_energy": "I 72%, Tl 27%"}, {"frequency_cm-1": 39, "symmetry": "B2g", "relative_intensity": null, "raman_active": true, "kinetic_energy": "I 73%, Tl 19%"}, {"frequency_cm-1": 43, "symmetry": "B3u (∥ a)", "relative_intensity": 9, "raman_active": false, "kinetic_energy": "I 60%, Tl 27%"}, {"frequency_cm-1": 44, "symmetry": "B2u (∥ b)", "relative_intensity": 100, "raman_active": false, "kinetic_energy": "Ge 65%, I 35%", "motion": "stretches Ge–I"}, {"frequency_cm-1": 44, "symmetry": "B2g", "relative_intensity": null, "raman_active": true, "kinetic_energy": "Tl 90%"}, {"frequency_cm-1": 47, "symmetry": "B1u (∥ c)", "relative_intensity": 2, "raman_active": false, "kinetic_energy": "I 87%"}, {"frequency_cm-1": 53, "symmetry": "B3u (∥ a)", "relative_intensity": 2, "raman_active": false, "kinetic_energy": "I 80%"}, {"frequency_cm-1": 54, "symmetry": "Ag", "relative_intensity": null, "raman_active": true, "kinetic_energy": "I 80%"}, {"frequency_cm-1": 55, "symmetry": "B3g", "relative_intensity": null, "raman_active": true, "kinetic_energy": "I 98%"}, {"frequency_cm-1": 57, "symmetry": "Ag", "relative_intensity": null, "raman_active": true, "kinetic_energy": "I 91%"}, {"frequency_cm-1": 57, "symmetry": "B1g", "relative_intensity": null, "raman_active": true, "kinetic_energy": "I 57%, Ge 41%", "motion": "stretches Ge–I"}, {"frequency_cm-1": 57, "symmetry": "B2u (∥ b)", "relative_intensity": 10, "raman_active": false, "kinetic_energy": "I 85%"}, {"frequency_cm-1": 58, "symmetry": "Au", "relative_intensity": null, "raman_active": false, "kinetic_energy": "I 81%, Ge 18%"}, {"frequency_cm-1": 59, "symmetry": "B1g", "relative_intensity": null, "raman_active": true, "kinetic_energy": "I 93%"}, {"frequency_cm-1": 60, "symmetry": "B3g", "relative_intensity": null, "raman_active": true, "kinetic_energy": "I 77%, Ge 23%", "motion": "stretches Ge–I"}, {"frequency_cm-1": 60, "symmetry": "B2g", "relative_intensity": null, "raman_active": true, "kinetic_energy": "I 89%"}, {"frequency_cm-1": 62, "symmetry": "B3u (∥ a)", "relative_intensity": 0, "raman_active": false, "kinetic_energy": "I 95%"}, {"frequency_cm-1": 63, "symmetry": "B2g", "relative_intensity": null, "raman_active": true, "kinetic_energy": "I 90%"}, {"frequency_cm-1": 71, "symmetry": "B2g", "relative_intensity": null, "raman_active": true, "kinetic_energy": "I 69%, Ge 28%"}, {"frequency_cm-1": 71, "symmetry": "Ag", "relative_intensity": null, "raman_active": true, "kinetic_energy": "I 84%"}, {"frequency_cm-1": 72, "symmetry": "B1u (∥ c)", "relative_intensity": 0, "raman_active": false, "kinetic_energy": "I 95%"}, {"frequency_cm-1": 75, "symmetry": "B2g", "relative_intensity": null, "raman_active": true, "kinetic_energy": "I 96%"}, {"frequency_cm-1": 75, "symmetry": "Ag", "relative_intensity": null, "raman_active": true, "kinetic_energy": "I 81%", "motion": "stretches Ge–I"}, {"frequency_cm-1": 85, "symmetry": "B3u (∥ a)", "relative_intensity": 4, "raman_active": false, "kinetic_energy": "I 93%"}, {"frequency_cm-1": 87, "symmetry": "B2u (∥ b)", "relative_intensity": 0, "raman_active": false, "kinetic_energy": "I 98%"}, {"frequency_cm-1": 87, "symmetry": "Au", "relative_intensity": null, "raman_active": false, "kinetic_energy": "I 98%"}, {"frequency_cm-1": 89, "symmetry": "B3g", "relative_intensity": null, "raman_active": true, "kinetic_energy": "I 99%"}, {"frequency_cm-1": 90, "symmetry": "B1g", "relative_intensity": null, "raman_active": true, "kinetic_energy": "I 99%"}, {"frequency_cm-1": 94, "symmetry": "B1u (∥ c)", "relative_intensity": 0, "raman_active": false, "kinetic_energy": "I 92%"}, {"frequency_cm-1": 96, "symmetry": "B1u (∥ c)", "relative_intensity": 4, "raman_active": false, "kinetic_energy": "I 91%"}, {"frequency_cm-1": 101, "symmetry": "B2g", "relative_intensity": null, "raman_active": true, "kinetic_energy": "I 99%"}, {"frequency_cm-1": 101, "symmetry": "B3u (∥ a)", "relative_intensity": 0, "raman_active": false, "kinetic_energy": "I 97%"}, {"frequency_cm-1": 101, "symmetry": "Ag", "relative_intensity": null, "raman_active": true, "kinetic_energy": "I 93%"}, {"frequency_cm-1": 122, "symmetry": "B3u (∥ a)", "relative_intensity": 42, "raman_active": false, "kinetic_energy": "Ge 75%, I 24%", "motion": "stretches Ge–I"}, {"frequency_cm-1": 128, "symmetry": "B1u (∥ c)", "relative_intensity": 19, "raman_active": false, "kinetic_energy": "Ge 64%, I 33%", "motion": "stretches Ge–I"}, {"frequency_cm-1": 132, "symmetry": "Ag", "relative_intensity": null, "raman_active": true, "kinetic_energy": "Ge 56%, I 42%", "motion": "stretches Ge–I"}, {"frequency_cm-1": 133, "symmetry": "B2g", "relative_intensity": null, "raman_active": true, "kinetic_energy": "Ge 65%, I 32%", "motion": "stretches Ge–I"}, {"frequency_cm-1": 148, "symmetry": "B1u (∥ c)", "relative_intensity": 25, "raman_active": false, "kinetic_energy": "Ge 83%, I 17%", "motion": "stretches Ge–I"}, {"frequency_cm-1": 151, "symmetry": "Ag", "relative_intensity": null, "raman_active": true, "kinetic_energy": "Ge 79%, I 20%", "motion": "stretches Ge–I"}, {"frequency_cm-1": 160, "symmetry": "B2g", "relative_intensity": null, "raman_active": true, "kinetic_energy": "Ge 75%, I 25%", "motion": "stretches Ge–I"}, {"frequency_cm-1": 170, "symmetry": "B3u (∥ a)", "relative_intensity": 0, "raman_active": false, "kinetic_energy": "Ge 75%, I 24%", "motion": "stretches Ge–I"}]}, "ground_state": {"method": "r²SCAN+rVV10", "program": "dft", "energy_above_hull_meV_per_atom": 0, "magnetic_order": "none"}, "notes_on_the_results": {"notes": ["The Born charges, as means over directions and each element's atoms, are 2.27 for Tl, 3.90 for Ge and −2.05 for I. A line's dipole needn't follow from the mean Born charges, since their principal values run from 1.82 to 2.63 for Tl, from 2.76 to 5.06 for Ge and from −3.13 to −0.94 for I.", "The lowest vibration at Γ, at 15 cm⁻¹, is too near zero to tell whether the crystal would distort.", "The remaining notes are on the crystal's structure and ground state.", "Only estimates put some other structures of this formula higher, so one may still be lower. They rest partly on a stored DFT result in the DFT code's r²SCAN, shifted by a fit to the scale of the DFT code's r²SCAN+rVV10, and partly on a structure that a learned potential relaxed, and DFT didn't.", "The ground state's band edges weren't searched for again with spin–orbit coupling, so its gap with that may be too wide."]}, "run_times": {"this_property": ["r²SCAN+rVV10 finite-difference Γ-point phonons with their ground state (20 atoms, 30 k-points): 3.5 min on 16 vCPUs (AMD EPYC).", "r²SCAN DFPT permittivity and Born charges with their ground state (20 atoms, 30 k-points, further k-points of its own for the field's response): 69 s on 16 vCPUs (AMD EPYC).", "Together these used 75 vCPU-minutes."]}}